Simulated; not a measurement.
{"formula": "Ti3V2B6", "space_group": "Cmmm", "property": "electric field gradients and quadrupole couplings", "method": {"name": "r²SCAN", "program": "dft", "known_error": "In our tests on 74 crystals, 83 quadrupole couplings of various elements lay typically 10% from the measured ones, and within 25% four times in five, though small ones can be far off."}, "notes": ["The gradients are for atoms at rest. Vzz is the tensor's principal value of largest size. A coupling is the size of eQVzz/h, for the isotope's tabulated quadrupole moment Q (Stone, IAEA, INDC(NDS)-0833, 2021). A site's number counts its element's sites in the structure's order."], "caution": "Some of these results are doubtful; see the notes after them.", "structure": {"cell": {"a": 3.008, "b": 21.74, "c": 3.162}, "sites": [["Ti", "2a", 0, 0, 0], ["Ti", "4i", 0, 0.3821, 0], ["V", "4j", 0, 0.1966, 0.5], ["B", "4i", 0, 0.2728, 0], ["B", "4j", 0, 0.0833, 0.5], ["B", "4j", 0, 0.4595, 0.5]], "relaxed_in": "r²SCAN", "starting_structure": "a calculated one from the Open Quantum Materials Database"}, "values": {"sites": {"Ti1": {"Vzz_1e21_V_per_m2": 1.84, "asymmetry": 0.01, "isotope": "49Ti", "quadrupole_coupling_size_MHz": 11.0, "highest_NQR_line_MHz": 2.35}, "Ti2": {"Vzz_1e21_V_per_m2": 1.54, "asymmetry": 0.04, "isotope": "49Ti", "quadrupole_coupling_size_MHz": 9.23, "highest_NQR_line_MHz": 1.98}, "V": {"Vzz_1e21_V_per_m2": 2.31, "asymmetry": 0.17, "isotope": "51V", "quadrupole_coupling_size_MHz": 2.9, "highest_NQR_line_MHz": 0.619}, "B1": {"Vzz_1e21_V_per_m2": 0.12, "asymmetry": 0.55, "Vzz_axis": "along a", "isotope": "11B", "quadrupole_coupling_size_MHz": 0.117, "highest_NQR_line_MHz": 0.061}, "B2": {"Vzz_1e21_V_per_m2": -0.13, "asymmetry": 0.93, "Vzz_axis": "along a", "isotope": "11B", "quadrupole_coupling_size_MHz": 0.123, "highest_NQR_line_MHz": 0.07}, "B3": {"Vzz_1e21_V_per_m2": 0.12, "asymmetry": 0.53, "Vzz_axis": "along c", "isotope": "11B", "quadrupole_coupling_size_MHz": 0.119, "highest_NQR_line_MHz": 0.062}}}, "ground_state": {"method": "r²SCAN", "program": "dft", "energy_above_hull_meV_per_atom": 11, "magnetic_order": "none"}, "notes_on_the_results": {"notes": ["By Löwdin's projections, B1's p orbital along the axis of Vzz holds 0.85 electrons, and the two across it 0.95 each on average; B2's p orbital along the axis of Vzz holds 0.86 electrons, and the two across it 0.95 each on average; B3's p orbital along the axis of Vzz holds 0.94 electrons, and the two across it 0.87 each on average. These counts move charge from anions to cations, so they compare only between sites with like neighbours, and to about 0.03 electron. In our tests an imbalance of under 0.2 electron followed the gradient poorly.", "At Ti1, Ti2 and V, a coarser mesh of k-points may change the gradient by up to a quarter, or by 0.04 × 10²¹ V/m² where it is small.", "Where the asymmetry is near 1, Vzz's sign and axis say little."]}, "run_times": {"this_property": ["r²SCAN single point with electric field gradients (11 atoms, 2,520 k-points): 14 s on 16 vCPUs (AMD EPYC).", "r²SCAN single point with electric field gradients (11 atoms, 960 k-points): 19 s on 4 vCPUs (AMD EPYC).", "r²SCAN single point (11 atoms, 960 k-points): 25 s on 4 vCPUs (AMD EPYC).", "Together these used 6.7 vCPU-minutes."]}}